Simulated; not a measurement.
{"formula": "Y3PdCu2", "space_group": "P4/mmm", "property": "optical response and colour of a metal", "method": {"name": "r²SCAN", "program": "dft", "known_error": "In our tests on 21 metals, its reflectance near 633 nm missed the measured one by 4 percentage points in the median, but by 19 to 28 in copper, TiN and AuAl₂, and in an earlier test by 38 in VN."}, "notes": ["The spectrum is that of independent particles, without local fields or spin–orbit coupling. The free electrons' damping isn't calculated, but taken as 0.1 eV. The transitions between bands are smeared by 0.1 eV, and their lifetimes, which would smooth peaks and dips, are left out.", "A reflectance is a flat surface's at normal incidence, and the colour is that of its mirror reflection in daylight. They and ε are means over polarisations. The film is free-standing and has that mean ε, and the sunlight is AM1.5G. The sphere is far smaller than the wavelength, and a value for a range is a mean over photon energy. The dip is the lowest clear local minimum from 390 to 750 nm, and its place is only rough.", "r²SCAN puts the filled d bands of Cu too high, so any transitions from them begin too low, in a true metal by some tenths of an eV.", "The lowest plasmon is taken as the first energy at which ε₁ rises through zero with an ε₂ under 2, or under 5 if that zero is sharp. The strongest peak of energy loss can lie far higher. Over 8 eV ε₁ often grazes zero, so the plasmon can be many eV wide, and another zero could have counted. Its energy hasn't been tested against measurement."], "values": {"unscreened_plasma_energy_of_free_electrons_eV": 4.93, "least_unscreened_plasma_energy_over_polarisations_eV": 4.2, "polarisation_of_plasmon_and_onset": "across c", "lowest_plasmon_eV": 11.79, "interband_onset_eV": null, "reflectance_percent": {"450 nm": 30, "550 nm": 43, "633 nm": 53, "650 nm": 57}, "permittivity_at_633_nm": {"ε1": -4.1, "ε2": 6.5}, "dip_in_reflectance": {"wavelength_nm": 420, "reflectance_percent": 29}, "interband_ε2": {"0.5 eV": 64, "0.75 eV": 37, "1 eV": 22, "1.25 eV": 15, "1.5 eV": 10, "2 eV": 6.5, "3 eV": 6.1, "5 eV": 8.9}, "plasmonic_quality_−ε1/ε2_at_633_nm": 0.62, "colour_CIELAB": {"L*": 72, "a*": 4, "b*": 17, "C*": 17}, "sunlight_absorbed_by_an_opaque_piece_percent": 39, "daylight_through_a_10_nm_film_percent": 52, "width_of_hyperbolic_range_eV": 0.0, "absorption_of_a_small_sphere_in_water_um2_per_um3": {"400 to 700 nm": 31, "700 to 1350 nm": 6.3}, "mean_interband_ε2_from_800_to_2500_nm": 27}, "structure": {"cell": {"a": 3.481, "c": 10.393}, "sites": [["Y", "1a", 0, 0, 0], ["Y", "2g", 0, 0, 0.3317], ["Pd", "1d", 0.5, 0.5, 0.5], ["Cu", "2h", 0.5, 0.5, 0.1665]], "relaxed_in": "r²SCAN", "starting_structure": "a calculated one from the Alexandria database"}, "ground_state": {"method": "r²SCAN", "program": "dft", "energy_above_hull_meV_per_atom": 34, "magnetic_order": "none"}, "notes_on_the_results": {"notes": ["The free electrons' plasma energy is 4.93 eV (5.3 across c and 4.2 along c). The plasmon is given for light polarised across c, where the crystal conducts best. That polarisation's ε₁ first rises through zero at 2.56 eV, but with an ε₂ of 6.1 that is too damped to count as a plasmon. The lowest zero that is sharp, or has little loss, is the plasmon at 11.79 eV.", "Up to 8 eV, the mean ε₂ of the transitions between bands has a local peak of 11 at 4.7 eV. For light polarised across c, the ε₂ of the transitions between bands is already over 1 at 0.3 eV, the lowest energy that is looked at, so no onset is given. A clear window, in which it stays under 1 just above the plasmon, is looked for only where the plasmon lies under 5 eV.", "Between 0.5 and 5 eV, a small sphere of it in water absorbs with its most prominent peak at 2.29 eV, where its cross-section for each volume is 36 μm² per μm³ and ε is −2.4 + 6.2i for the polarisation that absorbs most. By 5 eV that cross-section has risen further, to 58. The sphere's plasmon needs ε₁ near −3.5 and a small ε₂."]}, "run_times": {"this_property": ["r²SCAN single point with independent-particle optics (6 atoms, 486 k-points, 104 bands, k·p interpolation between the k-points): 51 s on 4 vCPUs (AMD EPYC)."]}}